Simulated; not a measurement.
{"step": "C• + H₂ → C–H + H", "site": "a dangling bond on C, backed by three Si", "place": "0.7 Å into the 4H-SiC from interface 2, 4H-SiC(11-20) under nitrided SiO₂", "stack": "nitrided SiO₂ on 4H-SiC(11-20)", "series": ["the step X• + H₂ → X–H + H (X is the site's own atom), at the dangling bonds in a stack of nitrided SiO₂ on 4H-SiC(11-20)"], "model": "The clean cell has 251 atoms and is 10.7 × 10.1 Å in the plane. It repeats 15 Å of 4H-SiC and 12 Å of amorphous SiO₂, with no vacuum. In the plane the 4H-SiC has r²SCAN's lattice constant (a = 3.078 Å). The film is one small, fully bonded network of about 2.3 g/cm³, which stands in for the glass. Each face has seven Si–O and one C–Si bonds to the film, with six threefold N atoms in place of C. The cell is one of 48 networks that were annealed by switching bonds under a model of springs, with four H atoms on chosen sorts of site. The learned potential PET-MAD relaxed the lowest, and r²SCAN chose among eight for a low energy, a clean gap, a small field in the channel and a usual density. The cell was aged until 47 anneals and pushes with PET-MAD proposed nothing that r²SCAN put 0.01 eV lower. r²SCAN then relaxed its atoms and its period. A real interface has many local structures, and this is only one.", "method": "Plane-wave PAW DFT in our DFT code, with waves that fade out about a cutoff of 510 eV and end at 561, the one k-point (¼, ¼, ¼) and 0.01 eV of Gaussian smearing. A model of springs sketched routes for this step, with its possible partners and the sides from which they meet. PET-MAD and another learned potential followed those, and proposed 3 routes. The meta-GGA r²SCAN took a single point at each one's top, and relaxed the ends of the lowest 2, with all atoms free in a fixed lattice. It ran a climbing-image nudged elastic band of five inner images on 1 of them. The screened hybrid HSE06 then relaxed that route's ends and band again. The values in the double range-separated hybrid HISS and the long-range corrected hybrid LC-ωPBE are single points on HSE06's structures. The values in r²SCAN+rVV10 and the GGA RPBE are single points on r²SCAN's structures. The periodic images of each stage's fitted dipole are removed by this study's own model of layered dielectrics. Every functional's start, top and end were solved with a search for lower electronic states. This is one step at one site of one model, and another mechanism can be lower. The energies have no vibrations, tunnelling or temperature.", "known_errors": "Against 10 measured activation energies of H₂'s reaction with dangling bonds and of the H's loss, with zero-point terms, HSE06 was 0.35 eV off on average (16% of their size). That missed our marks, but beat predicting no change between like cases. The others' mean misses were: HISS 0.36 eV (17%), r²SCAN 0.39 eV (18%). At the Si and Ge of a channel, its barriers counted from H₂ in the gas were on average 0.33 eV too low (21%), and its energies to free an H atom 0.48 eV too high (18%). Some of the measured barriers count from H₂ dissolved in the oxide, which could move that first error by 0.1 eV (6%) either way. Those are all in Si, SiGe, SiC or SiO₂, and no other material's, passivant's or step's energy was checked. In 162 cases drawn at random, a wider search from another seed found a top over 0.1 eV lower in r²SCAN for 11, by up to 1.05 eV (65% of its barrier). In 124 cases, VASP's r²SCAN barrier on the same structures differed by 0.01 eV on average (0.9%). A site alone was relaxed once from the clean stack's structure, with no search for lower forms. ", "conventions": "The reaction energy is the end's less the start's. Each is this route's own local minimum, with the reactants or the products side by side, and their lowest form can lie well under it. Atoms keep their numbers in the clean stack, but for added ones and the site's own H, which follow those, and z runs across the layers. Each near atom is given in one periodic image, so a bond may cross the cell's edge. An IAO charge is an atom's charge in our DFT code's intrinsic atomic orbitals.", "bonds_in_HSE06": {"broken": ["H252–H253"], "formed": ["C14–H252"]}, "barrier_eV": {"HSE06": 0.56, "HISS": 0.65, "LC-ωPBE": 0.67, "r²SCAN": 0.59, "r²SCAN+rVV10": 0.58, "RPBE": 0.63}, "reverse_barrier_eV": {"HSE06": 0.51, "HISS": 0.6, "LC-ωPBE": 0.7, "r²SCAN": 0.41, "r²SCAN+rVV10": 0.43, "RPBE": 0.39}, "reaction_energy_eV": {"HSE06": 0.05, "HISS": 0.05, "LC-ωPBE": -0.03, "r²SCAN": 0.17, "r²SCAN+rVV10": 0.15, "RPBE": 0.24}, "eV over the neutral dangling bond alone and H₂ in the gas": {"start": {"HSE06": 0.06, "HISS": 0.03, "LC-ωPBE": 0.06, "r²SCAN": -0.01, "r²SCAN+rVV10": -0.11, "RPBE": 0.24}, "top": {"HSE06": 0.62, "HISS": 0.68, "LC-ωPBE": 0.73, "r²SCAN": 0.58, "r²SCAN+rVV10": 0.46, "RPBE": 0.87}, "end": {"HSE06": 0.11, "HISS": 0.08, "LC-ωPBE": 0.03, "r²SCAN": 0.17, "r²SCAN+rVV10": 0.04, "RPBE": 0.48}}, "eV over the neutral passivated site alone and a free H atom": {"start": {"HSE06": -0.01, "HISS": -0.02, "LC-ωPBE": 0.07, "r²SCAN": -0.26, "r²SCAN+rVV10": -0.32, "RPBE": -0.08}, "top": {"HSE06": 0.55, "HISS": 0.63, "LC-ωPBE": 0.73, "r²SCAN": 0.32, "r²SCAN+rVV10": 0.25, "RPBE": 0.55}, "end": {"HSE06": 0.04, "HISS": 0.03, "LC-ωPBE": 0.04, "r²SCAN": -0.09, "r²SCAN+rVV10": -0.18, "RPBE": 0.16}}, "reaction_energy_between_the_separated_parts_eV": {"HSE06": 0.07, "HISS": 0.05, "LC-ωPBE": -0.01, "r²SCAN": 0.26, "r²SCAN+rVV10": 0.21, "RPBE": 0.32}, "agreement_of_the_functionals": {"spread_of_the_barrier": "0.11 eV, or 20% of HSE06's barrier", "all_give_the_reaction_energy_one_sign": false}, "paths": {"HSE06": {"distance_along_it_angstrom": [0.0, 0.93, 1.99, 3.25, 4.2, 5.21, 6.21], "uncorrected_energy_eV": [0.0, 0.02, 0.13, 0.36, 0.56, 0.13, 0.05], "lengths_angstrom": {"C14–H252": [4.17, 3.84, 3.12, 2.22, 1.4, 1.1, 1.1], "H252–H253": [0.74, 0.74, 0.74, 0.74, 0.88, 2.1, 3.08]}}, "r²SCAN": {"distance_along_it_angstrom": [0.0, 0.95, 2.09, 3.24, 4.2, 5.22, 6.14], "uncorrected_energy_eV": [0.0, 0.01, 0.15, 0.37, 0.59, 0.24, 0.17], "lengths_angstrom": {"C14–H252": [4.14, 3.83, 3.04, 2.22, 1.39, 1.1, 1.1], "H252–H253": [0.74, 0.74, 0.74, 0.74, 0.9, 2.12, 3.02]}}}, "hydrogen's_vibrations_in_r²SCAN": {"moving_atoms_with_all_others_held": ["H252", "H253"], "harmonic_modes_per_cm": {"start": [70, 193, 249, 298, 359, 4406], "top": ["850i", 447, 524, 982, 1009, 1673], "end": [164, 241, 250, 935, 955, 2922], "H₂ in the gas": [4437]}, "zero_point_energy_to_add_eV": {"barrier": {"H": -0.058, "D": -0.041}, "top_over_H₂_in_the_gas": {"H": 0.01, "D": 0.01}, "reverse_barrier": {"H": -0.051, "D": -0.036}, "reaction_energy": {"H": -0.007, "D": -0.005}}}, "rates": {"about": "Estimates as (kT/h) exp(−barrier/kT), with any zero-point term above, and with no entropy or tunnelling. They are for atoms that already lie as at that end, so the supply of a reactant isn't in them. A barrier under 0.15 eV has none, nor has a path with no top between its ends, or an end that is held or that lies over a dip. The isotope ratio is from the harmonic partition functions of the modes above. An error of 0.1 eV is a factor of 18 at 125 °C, and of 6 at 400 °C.", "forward at 125 °C": {"log10_per_second": {"HSE06": 6.6, "HISS": 5.4, "LC-ωPBE": 5.2, "r²SCAN": 6.2, "r²SCAN+rVV10": 6.3, "RPBE": 5.7}, "spread_in_decades": 1.4, "rate_over_that_with_D_for_every_moving_H": 3.6}, "forward at 400 °C": {"log10_per_second": {"HSE06": 9.4, "HISS": 8.7, "LC-ωPBE": 8.6, "r²SCAN": 9.2, "r²SCAN+rVV10": 9.2, "RPBE": 8.9}, "spread_in_decades": 0.8, "rate_over_that_with_D_for_every_moving_H": 2.6}, "reverse at 125 °C": {"log10_per_second": {"HSE06": 7.1, "HISS": 6.0, "LC-ωPBE": 4.7, "r²SCAN": 8.4, "r²SCAN+rVV10": 8.1, "RPBE": 8.6}, "spread_in_decades": 3.9, "rate_over_that_with_D_for_every_moving_H": 2.4}, "reverse at 400 °C": {"log10_per_second": {"HSE06": 9.7, "HISS": 9.0, "LC-ωPBE": 8.3, "r²SCAN": 10.5, "r²SCAN+rVV10": 10.3, "RPBE": 10.6}, "spread_in_decades": 2.3, "rate_over_that_with_D_for_every_moving_H": 1.9}}, "electrons_in_HSE06": {"gap of 4H-SiC, eV": 3.13, "start": {"iao_charges": {"H252": 0.01, "H253": -0.01, "C14": -0.86}, "hirshfeld_spins": {"C14": 0.62}, "localised orbitals over the valence edge of 4H-SiC": [{"eV": 2.18, "spin": "down", "filling": 0.0, "largest_shares": {"C14": 0.57}}]}, "top": {"iao_charges": {"H252": 0.06, "H253": 0.04, "C14": -0.94}, "hirshfeld_spins": {"C14": 0.36, "H253": 0.31, "H252": 0.07}, "localised orbitals over the valence edge of 4H-SiC": [{"eV": 0.04, "spin": "up", "filling": 1.0, "largest_shares": {"C14": 0.3, "H253": 0.26, "H252": 0.09, "C46": 0.05}}, {"eV": 2.74, "spin": "down", "filling": 0.0, "largest_shares": {"H253": 0.31, "C14": 0.3, "H252": 0.1}}]}, "end": {"iao_charges": {"H252": 0.21, "H253": 0.01, "C14": -1.04}, "hirshfeld_spins": {"H253": 0.83}, "localised orbitals over the valence edge of 4H-SiC": [{"eV": -2.01, "spin": "up", "filling": 1.0, "largest_shares": {"H253": 0.48}}]}}, "ends_in_HSE06": {"start": [{"atom": "H252", "bonds_angstrom": {"H253": 0.744}}, {"atom": "H253", "bonds_angstrom": {"H252": 0.744}}, {"atom": "C14", "bonds_angstrom": {"Si27": 1.851, "Si13": 1.856, "Si15": 1.862}, "bond_angles_degrees": [110.7, 111.6, 122.8]}], "end": [{"atom": "H252", "bonds_angstrom": {"C14": 1.097}}, {"atom": "H253", "bonds_angstrom": {}}, {"atom": "C14", "bonds_angstrom": {"H252": 1.097, "Si27": 1.876, "Si13": 1.877, "Si15": 1.886}, "bond_angles_degrees": [107.0, 107.0, 107.2, 108.3, 108.9, 118.0]}]}, "near_atoms_in_HSE06_angstrom": {"start": {"H253": [-0.4, 0.8, -2.35], "H252": [0.01, 0.42, -1.86], "C14": [1.03, -0.53, 2.07], "O250": [-2.17, -0.73, 0.49], "O218": [2.01, -0.7, -1.09], "O223": [0.03, 2.32, 0.71], "O226": [1.34, -2.83, 0.49], "Si13": [0.84, -2.38, 1.96], "Si15": [2.68, 0.32, 1.97], "Si27": [0.02, 0.17, 3.46], "O193": [-1.98, 2.62, -1.03], "Si9": [0.91, 2.75, 2.03], "O207": [3.62, 0.2, 0.64], "C26": [-1.73, -0.52, 3.38], "N4": [-0.73, -3.15, 2.16], "N16": [2.5, 2.06, 2.16], "C28": [-0.01, 2.04, 3.5], "O225": [1.43, 3.09, -3.2], "O236": [-1.84, -0.11, -4.37], "O232": [0.57, -1.06, -4.71], "C24": [1.86, -3.01, 3.4], "C32": [3.62, -0.48, 3.4], "O240": [-2.88, 2.01, -3.5], "C46": [0.94, -0.49, 4.98]}, "top, those over 0.1 Å from the start": {"H253": [0.0, 0.0, 0.0], "H252": [0.35, -0.16, 0.79]}, "end, those over 0.1 Å from the start": {"H253": [-0.45, 0.31, -1.86], "H252": [0.41, -0.14, 1.06], "C14": [0.95, -0.49, 1.95]}}, "run_times": ["r²SCAN relaxation in our DFT code (251 atoms): 35 s on 16 vCPUs (AMD EPYC).", "r²SCAN single point with a search for lower states in our DFT code, 4 runs (251 to 252 atoms): 76 to 273 s each on 16 vCPUs (AMD EPYC, Intel Xeon).", "sketches of the reaction's routes from a model of springs: 3 s on 2 vCPUs (Intel Xeon).", "searches for saddles and their ends with a learned potential, and not DFT (252 atoms): 18 s on one shared H100.", "r²SCAN single point in our DFT code, 3 runs (252 atoms): 88 to 207 s each on 16 vCPUs (AMD EPYC, Intel Xeon).", "r²SCAN relaxation of a reaction's end in our DFT code, 5 runs (250 to 252 atoms): 88 to 1,339 s each on 16 vCPUs (AMD EPYC, Intel Xeon).", "search of the reaction's routes with the learned potential PET-MAD (252 atoms): 886 s on 16 vCPUs (AMD EPYC).", "r²SCAN elastic band in our DFT code (252 atoms): 1,417 s on 16 vCPUs (AMD EPYC).", "r²SCAN single point with a search for lower states in our DFT code (250 atoms): 13 s on one H100.", "HSE06 relaxation in our DFT code (251 atoms): 246 s on 16 vCPUs (AMD EPYC).", "HSE06 single point with a search for lower states in our DFT code (251 atoms): 25 s on one H200.", "HSE06 relaxation of a reaction's end in our DFT code, 3 runs (250 to 252 atoms): 18 to 28 s each on one H100.", "HSE06 elastic band in our DFT code (252 atoms): 134 s on one H100.", "HSE06 single point with a search for lower states in our DFT code, 4 runs (250 to 252 atoms): 29 to 36 s each on one H100.", "HISS single point with a search for lower states in our DFT code, 4 runs (250 to 252 atoms): 43 to 99 s each on one H100.", "HISS single point with a search for lower states in our DFT code (251 atoms): 45 s on one H200.", "RPBE single point with a search for lower states in our DFT code, 4 runs (251 to 252 atoms): 72 to 90 s each on 16 vCPUs (AMD EPYC).", "RPBE single point with a search for lower states in our DFT code (250 atoms): 24 s on one H100.", "r²SCAN+rVV10 single point with a search for lower states in our DFT code, 4 runs (251 to 252 atoms): 124 to 134 s each on 16 vCPUs (AMD EPYC).", "r²SCAN+rVV10 single point with a search for lower states in our DFT code (250 atoms): 15 s on one H100.", "LC-ωPBE single point with a search for lower states in our DFT code, 4 runs (250 to 252 atoms): 59 to 85 s each on one H100.", "LC-ωPBE single point with a search for lower states in our DFT code (251 atoms): 67 s on one H200.", "r²SCAN displacements of hydrogen in our DFT code, 3 runs (252 atoms): 365 to 976 s each on 16 vCPUs (AMD EPYC, Intel Xeon)."]}